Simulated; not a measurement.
{"formula": "Hf2Zr3Zn", "space_group": "P4/mmm", "property": "orbital make-up of the electronic states", "method": {"name": "r²SCAN, with Löwdin's projections of the states", "program": "our DFT code", "known_error": "In our tests on 61 crystals, our DFT code and VASP agreed within 0.05 eV on a centre and 1 point on a share nine times in ten, but another choice of orbitals often changes a share by 10 to 60% of itself, and typically moves a centre by 0.1 eV, or by 0.3 for an early metal's d and 0.7 for a metal's p."}, "notes": ["Our DFT code projects the states on free atoms' orbitals, made orthogonal by Löwdin's method, and our own script averages over energy, so counts and shares are approximate.", "A shell's centre is the mean energy of the middle 80% of its filled states, over all its element's atoms, and its marks are the means around their 10% and 90% points. Its count includes its share of the bonds, so a formally empty shell has one too.", "In our tests against measurement (in arXiv:1505.05245 and arXiv:2007.11150), r²SCAN put the d states of Zn and Cd 1.6 to 3.2 eV too high.", "Energies are from the Fermi level, and states are counted down to −17 eV. A shell may have gaps between its marks, so its centre is a mean and needn't be a level. Weight in a distant band can pull a mark far out, and the centre too.", "Densities of states are of both spins, and are converged to about 5%, except beside narrow peaks and in dips. Those at the Fermi level are averaged over about 0.1 eV, so beside a steep edge they take in its tail.", "The rest of the states lies in shells that aren't named, such as most elements' outer s, or in no orbital, as between the atoms. Most metals' empty p shells aren't projected on, so their neighbours' counts and shares take in part of that weight.", "These states are calculated without spin–orbit coupling, which would split Hf 5d."], "values": {"filled_shells": {"Hf 5d": {"electrons_per_atom": 3.0, "centre_eV": -1.48, "lower_mark_eV": -2.9, "upper_mark_eV": -0.4}, "Zr 4d": {"electrons_per_atom": 3.2, "centre_eV": -1.5, "lower_mark_eV": -3.6, "upper_mark_eV": -0.3}, "Zn 3d": {"electrons_per_atom": 9.9, "centre_eV": -7.31, "lower_mark_eV": -7.5, "upper_mark_eV": -7.2}}, "states_at_the_fermi_level_per_eV_per_atom": 1.23, "mean_states_per_eV_per_atom_in_ranges_from_the_fermi_level": {"−1.5 to 0 eV": 1.06, "−0.3 to 0 eV": 1.12, "0 to 0.3 eV": 1.15, "0 to 1.5 eV": 1.03}, "shares_at_the_fermi_level_percent": {"Zr 4d": 53, "Hf 5d": 26, "the rest": 20}, "states_at_the_fermi_level_per_eV_per_atom_of_its_element": {"Hf 5d": 0.97, "Zr 4d": 1.32, "Zn 3d": 0.016}}, "structure": {"cell": {"a": 3.216, "c": 12.49}, "sites": [["Hf", "2g", 0, 0, 0.1803], ["Zr", "1c", 0.5, 0.5, 0], ["Zr", "2h", 0.5, 0.5, 0.3536], ["Zn", "1b", 0, 0, 0.5]], "relaxed_in": "r²SCAN", "starting_structure": "a calculated one from the Alexandria database"}, "ground_state": {"method": "r²SCAN", "program": "our DFT code", "energy_above_hull_meV_per_atom": 57, "magnetic_order": "none"}, "notes_on_the_results": {"notes": ["Within 1.5 eV of the Fermi level the density of states, per eV and atom and averaged over about 0.1 eV, is highest (1.42) at +1.45 eV. Within 1.5 eV of the Fermi level it is lowest (0.77) at +0.85 eV."]}, "run_times": {"this_property": ["Our DFT code, r²SCAN single point with density of states (6 atoms, 363 k-points, 2,400-point k-mesh for the density of states): 42 s on 4 vCPUs (AMD EPYC)."]}}